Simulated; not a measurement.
{"formula": "La2Pt4SnSb3", "space_group": "P-4m2", "property": "plasma frequency and Fermi velocity", "method": {"name": "r²SCAN", "program": "The DFT code and BoltzTraP2 26.3.1", "known_error": "In our tests on 28 metals, its plasma frequencies missed the measured ones by 13% in the median and were mostly too high, most of all in the magnets Fe and FeSn, at 1.7 and 2.6 times the measured."}, "notes": ["BoltzTraP2 interpolated the bands from 1470 irreducible k-points. The sums over the Fermi surface are at 300 K, without spin–orbit coupling. The plasma frequency is Drude's, unscreened. All electrons are taken to have one mean free path λ, which isn't calculated. Correlations that make electrons heavier are left out."], "structure": {"cell": {"a": 4.642, "c": 10.611}, "sites": [["La", "2g", 0, 0.5, 0.2368], ["Pt", "1a", 0, 0, 0], ["Pt", "1b", 0.5, 0.5, 0], ["Pt", "2g", 0, 0.5, 0.6266], ["Sn", "1c", 0.5, 0.5, 0.5], ["Sb", "1d", 0, 0, 0.5], ["Sb", "2g", 0, 0.5, 0.872]], "relaxed_in": "r²SCAN", "starting_structure": "a calculated one from the Alexandria database"}, "values": {"plasma_frequency_eV": 3.96, "rms_fermi_velocity_1e5_m_per_s": 5.68, "resistivity_times_mean_free_path_1e-16_ohm_m2": 19.6, "lowest_plasma_frequency_eV": 2.88, "highest_plasma_frequency_eV": 4.4, "resistivity_times_mean_free_path_along_best_axis_1e-16_ohm_m2": 16.5, "resistivity_times_mean_free_path_along_worst_axis_1e-16_ohm_m2": 31.5}, "ground_state": {"method": "r²SCAN", "program": "dft", "energy_above_hull_meV_per_atom": 34, "magnetic_order": "none"}, "notes_on_the_results": {"notes": ["The plasma frequency is 4.40 eV in the ab plane and 2.88 along c, with a root mean square of 3.96. On their own k-mesh, these sums have 0.43 states per eV and atom at the Fermi level.", "The resistivity times λ is 16.5 × 10⁻¹⁶ Ω m² in the ab plane and 31.5 along c, with a harmonic mean of 19.6."]}, "run_times": {"this_property": ["r²SCAN single point with band energies (10 atoms, 196 k-points, bands at 40 k-points): 28 s on 4 vCPUs (AMD EPYC).", "r²SCAN single point with band energies, 9 runs (10 atoms, 196 k-points): from 15 s (bands at 105 k-points) to 54 s (bands at 320 k-points) on 16 vCPUs (AMD EPYC), summing to 5.4 min.", "BoltzTraP2, band interpolation and Boltzmann transport, 5 runs (10 atoms, 5 bands): from 4 s (105 irreducible k-points) to 19 s (1,470 irreducible k-points) on 4 vCPUs (AMD EPYC), summing to 42 s.", "Together these used 91 vCPU-minutes."]}}